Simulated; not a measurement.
{"formula": "RbTlAu2S2", "space_group": "Amm2", "property": "orbital make-up of the electronic states", "method": {"name": "r²SCAN+rVV10, with Löwdin's projections of the states", "program": "our DFT code", "known_error": "In our tests on 61 crystals, our DFT code and VASP agreed within 0.05 eV on a centre and 1 point on a share nine times in ten, but another choice of orbitals often changes a share by 10 to 60% of itself, and typically moves a centre by 0.1 eV, or by 0.3 for an early metal's d and 0.7 for a metal's p."}, "notes": ["Our DFT code projects the states on free atoms' orbitals, made orthogonal by Löwdin's method, and our own script averages over energy, so counts and shares are approximate.", "A shell's centre is the mean energy of the middle 80% of its filled states, over all its element's atoms, and its marks are the means around their 10% and 90% points. Its count includes its share of the bonds, so a formally empty shell has one too.", "Energies are from the valence-band top, and states are counted down to −12 eV, or −17 for Rb 4p, Tl 6s, Tl 6p and S 3p. A shell may have gaps between its marks, so its centre is a mean and needn't be a level. Weight in a distant band can pull a mark far out, and the centre too.", "The shares of the highest filled and the lowest empty state are means over any states that are degenerate with them. Those within 0.3 eV can differ, since a flatter band nearby can outweigh that state.", "The rest of the states lies in shells that aren't named, such as most elements' outer s, or in no orbital, as between the atoms. Most metals' empty p shells aren't projected on, so their neighbours' counts and shares take in part of that weight.", "These states are calculated without spin–orbit coupling, which would split Au 5d, Rb 4p and Tl 6p.", "The remaining notes are on the crystal's structure and ground state.", "The gap in r²SCAN+rVV10 is typically 20 to 30% too narrow, by our tests.", "With spin–orbit coupling a gap in r²SCAN+rVV10 is usually too narrow, so it needn't be nearer the real one than the gap without."], "structure": {"cell": {"a": 6.385, "b": 6.419, "c": 8.065}, "sites": [["Rb", "2a", 0, 0, 0], ["Tl", "2b", 0.5, 0, 0.2778], ["Au", "4c", 0.2533, 0, 0.6129], ["S", "2a", 0, 0, 0.4067], ["S", "2b", 0.5, 0, 0.825]], "relaxed_in": "r²SCAN+rVV10", "starting_structure": "a calculated one from the Open Quantum Materials Database"}, "values": {"filled_shells": {"Rb 4p": {"electrons_per_atom": 6.0, "centre_eV": -10.76, "lower_mark_eV": -10.9, "upper_mark_eV": -10.6}, "Tl 6s": {"electrons_per_atom": 1.9, "centre_eV": -4.79, "lower_mark_eV": -6.4, "upper_mark_eV": -1.5}, "Tl 6p": {"electrons_per_atom": 1.0, "centre_eV": null, "lower_mark_eV": null, "upper_mark_eV": -1.0}, "Au 5d": {"electrons_per_atom": 9.5, "centre_eV": -3.58, "lower_mark_eV": -5.2, "upper_mark_eV": -2.0}, "S 3p": {"electrons_per_atom": 4.8, "centre_eV": -2.7, "lower_mark_eV": -5.8, "upper_mark_eV": -0.6}}, "shares_within_0.3_eV_of_the_valence_band_top_percent": {"S 3p": 70, "Au 5d": 19, "Tl 6s": 4, "Tl 6p": 3, "the rest": 3}, "shares_within_0.3_eV_of_the_conduction_band_bottom_percent": {"Tl 6p": 64, "Au 5d": 6, "S 3p": 6, "the rest": 24}, "shares_of_the_highest_filled_state_percent": {"S 3p": 72, "Au 5d": 19, "Tl 6s": 4, "Tl 6p": 3, "the rest": 3}, "shares_of_the_lowest_empty_state_percent": {"Tl 6p": 65, "Au 5d": 5, "S 3p": 4, "the rest": 25}}, "ground_state": {"method": "r²SCAN+rVV10", "program": "our DFT code", "energy_above_hull_meV_per_atom": 19, "magnetic_order": "none"}, "notes_on_the_results": {"notes": ["Part of Tl 6p lies far down, among the s bands, which pull its lower mark down to −11.2 eV, and can pull its centre too, which comes out at −3.57 eV, so neither is given as a value.", "The highest energy at which Rb 4p holds most of the states is −10.52 eV, and the next band begins 3.95 eV above that."]}, "run_times": {"this_property": ["Our DFT code, r²SCAN+rVV10 single point with density of states (6 atoms, 100 k-points, 1,089-point k-mesh for the density of states): 21 s on 16 vCPUs (Intel Xeon)."]}}